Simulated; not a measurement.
{"formula": "Ta2CrB2", "space_group": "P4/mbm", "property": "relaxed structure and formation energy", "method": {"name": "r²SCAN", "program": "dft", "known_error": "On alloys and other crystals with few anions or none in our tests, it missed measured formation enthalpies by 0.05 eV per atom and volumes by 1.5% on average."}, "notes": ["A learned potential took the relaxation's first steps, and DFT finished it. No distortion of lower symmetry was looked for, except any that an order of spins or orbitals brings, so the crystal may be unstable against one.", "The values with spin–orbit coupling rest on a further run, with no atom moved. All the others leave it out.", "The hull is built from a list of measured and predicted phases of these elements, in the same method. Most of those were relaxed by a learned potential and then loosely by DFT, which in a few left the potential's cell as it was.", "In our tests the cohesive energies of 22 transition metals missed by 0.4 eV per atom on average, and a compound carries its elements' errors in proportion.", "The states at the Fermi level are averaged over about 0.1 eV.", "The formation energy is relative to bcc Ta, antiferromagnetic bcc Cr and α-rhombohedral B.", "Our list of phases has no other structure of this formula, so none was compared.", "r²SCAN puts the magnetic metals Cr, Fe and Co too low in energy beside many of their compounds, so one that has been made can seem unstable, most of all where that element is among its competing phases. In our tests, the formation energies of CoSb, Co₂P, Zr₂Co, HfCo₂, FeGe, FeSi and Cr₃Si lay about 0.1 to 0.2 eV per atom above measured ones, but those of Pt's alloys with Cr or Fe (CrPt₃, FePt, FePt₃ and Fe₃Pt) lay about as far below."], "values": {"formation_energy_eV_per_atom": -0.728, "energy_above_hull_meV_per_atom": 0, "cohesive_energy_eV_per_atom": 7.08, "band_gap_eV": 0.0, "states_at_fermi_level_per_eV_per_atom": 0.27, "unenhanced_sommerfeld_coefficient_mJ_per_K2_per_mol_of_atoms": 0.64, "density_g_per_cm3": 12.82, "volume_Å3_per_atom": 11.28, "magnetic_order": "none", "formation_energy_with_spin_orbit_eV_per_atom": -0.73, "band_gap_with_spin_orbit_eV": 0.0, "states_at_fermi_level_with_spin_orbit_per_eV_per_atom": 0.26, "dimensions_of_bonding": 3, "is_polar": false, "nearest_neighbours_Å": {"B–B": 1.86, "Ta–B": 2.37, "Cr–B": 2.39}, "neighbours": {"Ta": "6 B (2 at 2.37 and 4 at 2.40 Å), 4 Cr at 2.70 Å and 7 Ta (1 at 3.03, 4 at 3.07 and 2 at 3.22 Å)", "Cr": "4 B at 2.39 Å and 8 Ta at 2.70 Å", "B": "1 B at 1.86 Å, 6 Ta (2 at 2.37 and 4 at 2.40 Å) and 2 Cr at 2.39 Å"}, "shortest_distances_of_other_pairs_Å": {"Cr–Cr": 3.22}, "lowest_mixture_of_other_formulas": [{"formula": "TaB", "space_group": "Cmcm", "share_of_atoms": 0.8, "formation_energy_eV_per_atom": -0.884, "structure_is_from": "the Materials Project"}, {"formula": "Cr", "share_of_atoms": 0.2}], "energy_above_that_mixture_meV_per_atom": -21}, "structure": {"cell": {"a": 5.916, "c": 3.223}, "sites": [["Ta", "4g", 0.1808, 0.6808, 0], ["Cr", "2b", 0, 0, 0.5], ["B", "4h", 0.3889, 0.8889, 0.5]], "relaxed_in": "r²SCAN", "before_relaxation": {"source": "a calculated one from the Materials Project", "space_group": "P4/mbm", "cell": {"a": 5.921, "c": 3.227}, "sites": [["Ta", "4g", 0.1809, 0.6809, 0], ["Cr", "2b", 0, 0, 0.5], ["B", "4h", 0.3892, 0.8892, 0.5]]}}, "notes_on_the_results": {"notes": ["The relaxed crystal is itself among the listed phases, one from the Materials Project, and the Materials Project or the COD lists a sample in its space group.", "No lower state came from starting with parallel or opposed spins.", "It has no gap, as the valence and conduction bands overlap, by at least 0.48 eV.", "With spin–orbit coupling it has no gap, as the valence and conduction bands overlap by at least 0.47 eV. Without it there is none, as they overlap by at least 0.48 eV. The two overlaps come from different k-points, so a change in them needn't all be the coupling's."]}, "run_times": {"relaxation_and_ground_state": ["r²SCAN single point, 16 runs: from 3 s (10 atoms, 300 k-points, light settings) to 88 s (20 atoms, 150 k-points, spin-polarised, light settings) on 4 vCPUs (AMD EPYC), summing to 8.5 min.", "r²SCAN single point, 3 runs (20 atoms, spin-polarised, light settings): from 11 s (144 k-points) to 39 s (112 k-points) on 16 vCPUs (AMD EPYC), summing to 87 s.", "r²SCAN relaxation (10 atoms, 350 k-points, 6 steps): 54 s on 4 vCPUs (AMD EPYC).", "r²SCAN single point with band energies, 2 runs (10 atoms, 384 k-points): 7 s (bands at 568 k-points) and 10 s (bands at 190 k-points) on 16 vCPUs (AMD EPYC).", "r²SCAN single point with band energies, 2 runs (10 atoms, 384 k-points): 5 s (bands at 11 k-points) and 11 s (bands at 25 k-points) on 4 vCPUs.", "r²SCAN single point with density of states (10 atoms, 225 k-points, 1,800-point k-mesh for the density of states): 9 s on 4 vCPUs (AMD EPYC).", "r²SCAN+SOC single point with density of states (10 atoms, 225 k-points, 1,800-point k-mesh for the density of states): 27 s on 16 vCPUs (AMD EPYC).", "r²SCAN+SOC single point with band energies (10 atoms, 225 k-points, bands at 13 k-points): 26 s on 16 vCPUs (AMD EPYC).", "Together these used 81 vCPU-minutes."]}}